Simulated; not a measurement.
{"material": "amorphous Si₇₀Y₃₀ oxide", "family": "silicate glasses and oxynitrides", "design": {"base": "Si", "second": "Y", "second_percent": 30, "third": null, "third_percent": 0, "fourth": null, "fourth_percent": 0, "nitrogen": 0}, "nominal_atomic_percent": {"O": 64.91, "Si": 24.56, "Y": 10.53}, "method": "One cell of this glass, which learned potentials quenched from the melt and DFT then relaxed. One cell's values scatter about the glass's. Springs kept the hot anions from pairing. So fast a quench leaves more disorder than a real glass has, and the composition may really crystallise or unmix. VASP then calculated the cells in r²SCAN+rVV10 at one k-point, without spin. A cell counts as relaxed if no force is over 0.15 eV/Å. A learned potential proposes how the ions follow a strain or a field, and directions in which it slides are pinned. That can leave one cell's modulus a fifth too high. The moduli are Voigt's averages, an upper bound. Neighbours are counted within 1.32 times the cation's usual distance to its three nearest anions, and their means are over the cations. The mean bond length averages each kind of bond's median. The formation energy is from the elements' crystals and molecules, whose runs had their own cutoff and k-meshes, with no correction. The electrons' responses are plain r²SCAN's. The spectrum is of independent electrons on a finer mesh, with the empty bands raised by HSE06's shift. Tauc's line is fitted where α is 30,000 to 200,000 per cm, and no gap is given where it ends well below the cells' lowest transitions. The index is at 633 nm, from ε∞ in a finite field, with that spectrum's dispersion.", "check_against_measurements": {"summary": "Against measurements on dense films and bulk glasses of oxides and oxynitrides, this method's mean error, and its root-mean-square error in a change, were: density 1% low and 5% (45 cases); Young's modulus 18% low and 21% (29 cases); index 1% high and 3% (34 cases); dielectric constant κ 3% low and 37% (76 cases); Tauc gap 13% low and 23% (31 cases, and 1 with no value). Over amorphous materials of all sorts, they were 1% high and 2% for 50 bond lengths, and 1% high and 13% for 53 coordination numbers. No formation energy or thermal conductivity was compared.", "properties": {"density": {"bar": "met", "least_change_taken_as_resolved": "12%"}, "Young's modulus": {"bar": "missed, with an error in a change of 21% (23% among films), against a bar of 11% and 64% for predicting no change", "least_change_taken_as_resolved": "26%"}, "refractive index": {"bar": "missed, with an error in a change of 4.1% among films, against a bar of 3.5% and 19% for predicting no change", "least_change_taken_as_resolved": "7%"}, "dielectric constant κ": {"bar": "missed, with an error in a change of 37% (45% among films), against a bar of 15% and 90% for predicting no change", "least_change_taken_as_resolved": "57%"}, "Tauc gap": {"bar": "missed, with an error in a change of 23%, against a bar of 9% and 39% for predicting no change", "least_change_taken_as_resolved": "26%"}, "mean bond length": {"bar": "missed, with an error in a change of 2.7% among films, against a bar of 2% and 22% for predicting no change", "least_change_taken_as_resolved": "4%"}, "mean coordination number": {"bar": "missed, with an error in a change of 13% (15% among films), against a bar of 10% and 69% for predicting no change", "least_change_taken_as_resolved": "17%"}}}, "atoms_in_the_cell": {"O": 63, "Si": 24, "Y": 10}, "density_g_per_cm3": 3.163, "youngs_modulus_gpa": 71.193, "mean_coordination": 4.618, "mean_bond_length_angstrom": 1.885, "formation_energy_ev_per_atom": -3.198, "static_dielectric_constant": 7.759, "refractive_index": 1.629, "tauc_gap_ev": 6.758, "bulk_modulus_gpa": 57.928, "shear_modulus_gpa": 27.484, "electronic_dielectric_constant": 2.613, "hse06_gap_between_levels_at_gamma_ev": 5.707, "failures": [], "structure_from_the_learned_potential": {"cubic_cell_side_angstrom": 11.052, "positions_angstrom": {"O": [[5.579, 10.14, 3.839], [3.177, 9.173, 5.346], [4.768, 1.862, 10.489], [1.746, 7.832, 0.68], [8.501, 3.28, 7.066], [10.092, 0.821, 3.834], [3.229, 1.271, 1.45], [6.521, 5.947, 3.382], [2.572, 4.04, 0.721], [2.131, 7.58, 3.576], [4.939, 3.204, 1.638], [10.384, 7.109, 4.983], [7.014, 5.947, 7.626], [5.293, 0.289, 8.525], [10.462, 3.987, 5.374], [8.092, 3.923, 2.577], [7.722, 7.701, 4.868], [6.264, 8.52, 9.774], [9.643, 5.686, 7.435], [4.499, 7.057, 4.753], [6.475, 9.383, 6.549], [8.649, 8.191, 7.269], [3.425, 9.659, 1.816], [4.194, 5.054, 7.338], [3.613, 1.293, 4.54], [9.92, 9.332, 3.049], [8.299, 5.3, 5.301], [0.606, 3.223, 10.139], [8.502, 6.789, 9.559], [2.479, 4.972, 9.285], [7.364, 6.061, 0.896], [8.752, 10.081, 5.299], [2.663, 3.364, 5.889], [0.991, 10.753, 5.121], [3.559, 9.253, 9.896], [10.869, 0.001, 8.88], [6.843, 1.141, 6.496], [6.565, 2.67, 8.701], [3.022, 3.717, 3.315], [5.781, 0.583, 1.533], [7.873, 0.031, 2.937], [0.606, 5.679, 10.917], [8.479, 0.965, 8.487], [2.23, 6.732, 6.111], [2.844, 10.949, 7.136], [10.294, 7.745, 0.633], [4.332, 7.784, 0.438], [5.316, 3.572, 5.7], [1.88, 10.331, 0.148], [1.198, 11.026, 2.555], [8.642, 10.105, 10.119], [10.676, 3.183, 1.481], [0.67, 7.866, 9.284], [6.677, 9.048, 1.728], [9.825, 1.361, 10.856], [4.055, 2.503, 7.936], [5.107, 4.789, 9.893], [1.142, 2.18, 4.065], [4.107, 5.732, 2.052], [9.064, 6.327, 2.934], [9.02, 3.779, 10.416], [1.051, 9.118, 7.005], [4.199, 7.022, 8.87]], "Si": [[8.924, 6.639, 4.532], [9.124, 10.504, 3.757], [7.663, 5.431, 2.365], [3.671, 4.237, 1.92], [5.131, 1.831, 8.937], [4.055, 3.552, 6.688], [10.256, 2.944, 11.0], [2.982, 8.877, 0.418], [4.74, 8.082, 9.931], [9.314, 4.457, 6.33], [7.601, 2.031, 7.564], [2.721, 2.617, 4.438], [0.5, 7.282, 10.77], [2.027, 10.033, 6.111], [9.543, 0.347, 9.649], [4.747, 1.723, 1.043], [1.602, 4.433, 10.559], [4.016, 5.402, 8.932], [6.409, 10.47, 2.512], [7.869, 8.899, 5.943], [2.43, 10.961, 1.547], [0.681, 0.652, 3.908], [2.967, 7.544, 4.952], [8.374, 6.705, 7.976]], "Y": [[5.938, 5.619, 5.606], [4.969, 0.056, 5.731], [7.013, 10.173, 8.53], [0.471, 7.086, 7.085], [9.901, 3.125, 3.375], [8.155, 8.212, 0.232], [1.648, 10.124, 8.914], [7.254, 4.834, 10.005], [0.157, 7.684, 2.772], [5.059, 7.489, 2.615]]}}, "structure_relaxed_by_dft": {"cubic_cell_side_angstrom": 11.052, "positions_angstrom": {"O": [[5.576, 10.216, 3.84], [3.163, 9.184, 5.33], [4.676, 1.856, 10.461], [1.758, 7.805, 0.674], [8.495, 3.322, 7.152], [10.101, 0.801, 3.819], [3.226, 1.246, 1.479], [6.538, 5.958, 3.385], [2.581, 4.036, 0.718], [2.125, 7.585, 3.563], [4.943, 3.181, 1.623], [10.382, 7.111, 4.977], [7.009, 5.992, 7.601], [5.339, 0.276, 8.528], [10.432, 3.933, 5.386], [8.046, 3.898, 2.542], [7.723, 7.701, 4.858], [6.27, 8.498, 9.775], [9.639, 5.718, 7.42], [4.506, 7.077, 4.732], [6.468, 9.411, 6.524], [8.631, 8.227, 7.263], [3.446, 9.628, 1.835], [4.21, 5.043, 7.335], [3.58, 1.304, 4.556], [9.853, 9.318, 2.989], [8.302, 5.292, 5.301], [0.606, 3.192, 10.161], [8.512, 6.813, 9.556], [2.488, 4.933, 9.273], [7.366, 6.071, 0.887], [8.747, 10.09, 5.267], [2.656, 3.392, 5.878], [0.991, 10.798, 5.168], [3.57, 9.256, 9.903], [10.868, 11.036, 8.952], [6.877, 1.182, 6.49], [6.564, 2.665, 8.739], [3.031, 3.73, 3.303], [5.786, 0.572, 1.465], [7.864, 0.079, 2.916], [0.61, 5.655, 10.897], [8.482, 0.957, 8.519], [2.244, 6.739, 6.107], [2.864, 10.931, 7.168], [10.305, 7.725, 0.633], [4.335, 7.763, 0.428], [5.321, 3.583, 5.662], [1.886, 10.302, 0.179], [1.215, 10.975, 2.601], [8.625, 10.102, 10.159], [10.667, 3.215, 1.512], [0.683, 7.856, 9.283], [6.671, 9.058, 1.744], [9.788, 1.372, 10.908], [4.087, 2.476, 7.882], [5.118, 4.809, 9.895], [1.133, 2.194, 4.042], [4.164, 5.716, 2.028], [9.069, 6.294, 2.929], [9.033, 3.8, 10.419], [1.049, 9.116, 7.003], [4.164, 7.023, 8.862]], "Si": [[8.923, 6.629, 4.524], [9.108, 10.513, 3.722], [7.659, 5.425, 2.353], [3.691, 4.23, 1.905], [5.131, 1.818, 8.93], [4.063, 3.555, 6.66], [10.251, 2.952, 11.027], [2.99, 8.86, 0.424], [4.74, 8.071, 9.923], [9.306, 4.454, 6.349], [7.615, 2.036, 7.603], [2.703, 2.638, 4.427], [0.51, 7.259, 10.767], [2.036, 10.043, 6.124], [9.53, 0.347, 9.701], [4.726, 1.707, 1.017], [1.608, 4.409, 10.553], [4.016, 5.396, 8.924], [6.402, 10.497, 2.497], [7.859, 8.915, 5.919], [2.441, 10.927, 1.583], [0.69, 0.657, 3.924], [2.968, 7.558, 4.939], [8.372, 6.735, 7.974]], "Y": [[5.942, 5.631, 5.584], [4.981, 0.104, 5.741], [7.043, 10.133, 8.533], [0.488, 7.085, 7.089], [9.829, 3.097, 3.38], [8.172, 8.21, 0.266], [1.642, 10.104, 8.928], [7.268, 4.845, 10.013], [0.16, 7.708, 2.76], [5.077, 7.49, 2.601]]}}, "run_times": ["melt and quench on the learned potential PET-MAD-S 1.6 (with VASP's single points, to correct its pressure), 6 runs (97 to 102 atoms): 4,743 to 5,230 s each on 4 vCPUs (Intel Xeon).", "r²SCAN+rVV10 relaxation in VASP, 6 runs (97 to 102 atoms): 243 to 2,126 s each on 16 vCPUs (AMD EPYC, Intel Xeon).", "r²SCAN response to a field in VASP, 4 runs (97 atoms): 1,124 to 2,224 s each on 16 vCPUs (AMD EPYC).", "r²SCAN+rVV10 force constants in VASP, 4 runs (97 atoms): 371 to 760 s each on 16 vCPUs (AMD EPYC, Intel Xeon).", "r²SCAN+rVV10 elastic constants in VASP, 5 runs (97 to 102 atoms): 718 to 1,351 s each on 16 vCPUs (AMD EPYC).", "HSE06 levels in VASP, 4 runs (97 atoms): 129 to 435 s each on 16 vCPUs (AMD EPYC, Intel Xeon).", "r²SCAN optical spectrum in VASP, 4 runs (97 atoms): 457 to 766 s each on 16 vCPUs (AMD EPYC, Intel Xeon).", "r²SCAN response to a field in VASP (again, by damped steps, as the Born charges had missed their sum rule) (97 atoms): 3,181 s on 16 vCPUs (AMD EPYC).", "r²SCAN+rVV10 elastic constants in VASP, with no result: 1,025 s on 16 vCPUs (Intel Xeon)."]}